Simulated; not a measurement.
{"formula": "SrBiO3", "space_group": "C2/c", "property": "point defect", "of": {"defect": "Bi vacancy", "site_is_one_of": [["Bi", "4c", 0.25, 0.25, 0], ["Bi", "4e", 0, 0.276, 0.25]]}, "method": {"name": "r²SCAN supercell at one k-point, searched from several starting structures in PBEsol, corrected for its size, and set against HSE06's band edges", "program": "VASP 6.6.1, with our DFT code for the band edges and the permittivity, and pydefect 0.10.1 for the correction"}, "notes": ["Charges from +3 to −3 were calculated, in a supercell of 60 atoms whose images lie 10.3 Å apart. There, at one mean-value k-point, away from Γ, VASP relaxed 21 defect structures with PBEsol, and then, with r²SCAN, the best at each charge that the defect held. A relaxation stops, often at its first step in the second functional, once it is predicted to gain under 4 meV more in the first or 8 meV in the second, and that gain is counted. One that runs out of steps may have up to 50 meV left. The size correction (after Kumagai and Oba) uses a static permittivity of 23 to 31 by axis.", "The band edges are HSE06's, by our DFT code, 1.4 eV apart. Aligned by the mean electrostatic potential, HSE06's valence-band top lies 0.37 eV below r²SCAN's, and its conduction-band bottom 0.12 eV above r²SCAN's, whose gap is 0.89 eV with the supercell's settings. These values leave out spin–orbit coupling, which narrows the ground state's gap by 0.07 eV. Unless it is said below, a deep level stays put while those edges move, so its depth changes by that edge's shift.", "Only the nearest neighbours are listed, so longer bonds may be left out."], "caution": "Some of these results are doubtful; see the notes after them.", "values": {"stable_charges": null, "transition_levels": null, "formation_energy_with_fermi_level_at_valence_band_top_eV": null, "formation_energy_with_fermi_level_in_mid_gap_eV": null}, "structure": {"cell": {"a": 10.582, "b": 6.047, "c": 10.328, "beta": 109.21}, "sites": [["Sr", "8f", 0.1371, 0.2038, 0.6311], ["Bi", "4c", 0.25, 0.25, 0], ["Bi", "4e", 0, 0.276, 0.25], ["O", "8f", 0.0786, 0.2313, 0.0647], ["O", "8f", 0.1523, 0.4587, 0.8309], ["O", "8f", 0.1759, 0.027, 0.3736]], "relaxed_in": "r²SCAN", "starting_structure": "a calculated one from the Alexandria database"}, "ground_state": {"method": "r²SCAN", "program": "our DFT code", "energy_above_hull_meV_per_atom": 14, "magnetic_order": "none"}, "notes_on_the_results": {"notes": ["The defect's levels aren't settled, since at a charge of +3 the whole cell rearranged. Started from the same rearrangement, the perfect supercell gains nothing that matters in PBEsol, so the rearrangement is the defect's own, and reaches too far for this cell.", "The study goes on without counting those runs of the defect, so none of the numbers below is settled. That leaves no calculated state at a charge of +3, though one there may be stable. It may lie far lower, so any formation energy below may be far too high, and any charge beyond those that were calculated is a guess. As the Fermi level rises through the gap, the defect's charge goes from +1 to −3. (+1/−3) isn't settled: at a charge of −2, its hole might trap itself in so polar a crystal, and no distortion that would trap it was calculated. The charge of +1 may not be stable at all, since the state at a charge of −2 may lie lower.", "At a charge of +1, its 6 nearest O (at first 2.23 to 2.41 Å away) move about 0.05 Å outwards. At a charge of −3, one Sr atom nearby moves 1.1 Å towards the site, and then has 5 O at 2.42 to 2.57 Å, while one other Sr atom moves 0.8 Å towards the site.", "Formation energy, not settled: 1.61 eV with the Fermi level in mid-gap (0.92 eV at the valence-band top and −0.09 eV at the conduction-band bottom), with a chemical potential, counted from the element at 0 K, of −2.32 eV for Bi, in equilibrium with solid Sr₄Bi₂O₉ (structure by analogy), solid SrBi₂O₄ from the Materials Project and solid Sr₂Bi₂O₇ (structure by analogy). By these energies the crystal can't form from O₂ at 1000 K and 1 bar (−1.10 eV for O), so, of the growths that its competing phases allow, the one that needs the least of that gas is taken, whether or not it is the best. Where the energy is below zero, the defect would form until it had moved the Fermi level. These energies put the crystal 11 meV per atom above its competing phases of other formulas, which is within the functional's error, so it is taken as level with them, which narrows the chemical potentials' range or fixes them.", "At a charge of +3, +1, −1 and −3 at least one starting structure didn't settle, or rearranged the whole cell, and is left out. It didn't settle on every site, so a lower one may have been missed.", "These further numbers aren't settled. By r²SCAN's own states, at +1, 0, −1 and −3, (+1/−3) lies 0.60 eV below the conduction-band bottom. With a calculated band mass of 1.1 free-electron masses, a hydrogen-like model would bind the hole at a charge of −2 by roughly 0.19 eV.", "The remaining notes are on the crystal's structure and ground state.", "The crystal lies 14 meV per atom above another structure of this formula, a measured one (COD 1008815) in space group P2_1/c.", "At its size, the gap in r²SCAN is typically 20 to 40% too narrow, by our tests, and can be under half the real one."], "on_the_method": {"known_error": "This sort of defect wasn't checked systematically, but donors' levels deeper than 0.1 eV were 0.4 eV from measured ones on average, and anion vacancies' 0.6 eV; formation energies were 0.5 eV off for Schottky and Frenkel pairs, nearly all in halides, and a like calculation of neutral oxygen vacancies was 0.8 eV off."}}, "run_times": {"this_property": ["Our DFT code, r²SCAN single point (20 atoms, 32 k-points): 10 s on 4 vCPUs (AMD EPYC).", "Our DFT code, HSE06 single point with band energies (20 atoms, 64 k-points, bands at 2 k-points): 3.6 min on 16 vCPUs (Intel Xeon).", "Our DFT code, r²SCAN single point with band energies (20 atoms, 64 k-points, bands at 4 k-points): 13 s on 4 vCPUs (AMD EPYC).", "Our DFT code, r²SCAN DFPT Γ-point phonons, permittivity and Born charges with their ground state (20 atoms, 72 k-points, further k-points of its own for the field's response): 2.0 min on 16 vCPUs (AMD EPYC).", "pydefect, finite-size charge corrections, 21 runs: 2 to 3 s each on 4 vCPUs, summing to 53 s.", "Its runs, timed or not, include those on the perfect crystal, and any on an element, but not those behind its hull of competing phases."]}}